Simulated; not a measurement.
{"formula": "CdZn4Te4Se", "space_group": "Imm2", "property": "second-order optical susceptibility", "method": {"name": "r²SCAN perturbation theory to third order, for the electrons at low frequency with the ions held, on the structure from r²SCAN+rVV10", "program": "The DFT code, with our own scripts for the figures over directions", "known_error": "In our tests on 17 crystals with gaps over 1.5 eV in r²SCAN, a main entry was typically 15% from the one measured with infrared light and at worst 3 times it, in NaNO₂, and small entries were far rougher."}, "notes": ["The response has local fields but no excitons, and keeps r²SCAN's own gap, which is about 1.6 eV on its k-mesh, though a mesh can miss the band edges.", "d is half of χ⁽²⁾, in Voigt's notation with x, y and z along a, b and c. Symmetry, and Kleinman's at low frequency, gives the entries that aren't listed, and all change sign in the inverted crystal.", "A powder's d is Kurtz and Perry's root mean square over orientations, which ignores phase matching. The largest d is a size, without its sign.", "A direction in square brackets is a lattice vector's.", "The values leave out spin–orbit coupling.", "The remaining notes are on the crystal's structure and ground state.", "The gap in r²SCAN+rVV10 is typically 20 to 30% too narrow, by our tests.", "With spin–orbit coupling a gap in r²SCAN+rVV10 is usually too narrow, so it needn't be nearer the real one than the gap without."], "values": {"powder_d_pm_per_V": 42.0, "largest_d_with_pump_and_harmonic_polarised_alike_pm_per_V": 59.5, "light_polarised_for_that_d": "along [201]", "d_pm_per_V": {"d31": -51.4, "d32": 47.9, "d33": -0.8}, "refractive_indices_for_light_polarised": {"along a": 2.752, "along b": 2.74, "along c": 2.756}, "miller_ratio_pm_per_V": 0.149}, "structure": {"cell": {"a": 4.304, "b": 21.417, "c": 6.097}, "sites": [["Cd", "2a", 0, 0, 0], ["Zn", "4d", 0, 0.2029, 0.0334], ["Zn", "4d", 0, 0.4032, 0.0313], ["Te", "4d", 0, 0.1029, 0.2845], ["Te", "4d", 0, 0.3027, 0.2844], ["Se", "2b", 0, 0.5, 0.2459]], "relaxed_in": "r²SCAN+rVV10", "starting_structure": "a calculated one, made by putting other elements into a structure from the Materials Project or the Crystallography Open Database and relaxing it with the learned potential PET-OMat"}, "ground_state": {"method": "r²SCAN+rVV10", "program": "dft", "energy_above_hull_meV_per_atom": 13, "magnetic_order": "none"}, "notes_on_the_results": {"notes": ["Miller's ratio is the powder's d over the cube of the mean linear susceptibility. The run bounds its own numerical error at 0.01 pm/V in an entry of d."]}, "run_times": {"this_property": ["r²SCAN DFPT Raman tensors and χ⁽²⁾ with their ground state (10 atoms, 48 k-points, 384-point k-mesh for the density and further k-points of its own for the field's response): 28 min on 16 vCPUs (AMD EPYC)."]}}